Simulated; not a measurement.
{"formula": "ScZn2Ga", "space_group": "P4/mmm", "property": "Bader charges", "method": {"name": "r²SCAN, with Bader's analysis of the density", "program": "our DFT code", "known_error": "In our tests on over 100 crystals, our DFT code's and VASP's mean charges of an element differed by 0.01 e in the median, and by about 0.3 e at most, in perchlorates, where our DFT code's match a calculation with all the electrons."}, "notes": ["A Bader charge is not an oxidation state: in a salt it's usually smaller, and in an alloy it also counts how the atoms share the space.", "Our own script averages the atoms' charges, and gives any maximum of the density on a bond between two like atoms of a non-metal or metalloid to those atoms.", "Electrons between the atoms, as in an electride, count as an atom's unless the density has a maximum there."], "values": {"mean_charges_e": {"Sc": 1.44, "Zn": -0.38, "Ga": -0.68}, "mean_basin_volumes_Å3": {"Sc": 11.2, "Zn": 17.3, "Ga": 19.9}}, "structure": {"cell": {"a": 4.001, "c": 4.106}, "sites": [["Sc", "1a", 0, 0, 0], ["Zn", "2e", 0, 0.5, 0.5], ["Ga", "1c", 0.5, 0.5, 0]], "relaxed_in": "r²SCAN", "starting_structure": "a calculated one from the Alexandria database"}, "ground_state": {"method": "r²SCAN", "program": "our DFT code", "energy_above_hull_meV_per_atom": 73, "magnetic_order": "none"}, "run_times": {"this_property": ["Our DFT code, r²SCAN single point with Bader charges (4 atoms, 3,136 k-points): 19 s on 4 vCPUs (AMD EPYC)."]}}